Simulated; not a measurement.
{"formula": "Y2Au3Al6", "space_group": "P-62m", "property": "plasma frequency and Fermi velocity", "method": {"name": "r²SCAN", "program": "The DFT code and BoltzTraP2 26.3.1", "known_error": "In our tests on 28 metals, its plasma frequencies missed the measured ones by 13% in the median and were mostly too high, most of all in the magnets Fe and FeSn, at 1.7 and 2.6 times the measured."}, "notes": ["BoltzTraP2 interpolated the bands from 108 irreducible k-points. The sums over the Fermi surface are at 300 K, without spin–orbit coupling. The plasma frequency is Drude's, unscreened. All electrons are taken to have one mean free path λ, which isn't calculated. Correlations that make electrons heavier are left out."], "structure": {"cell": {"a": 7.727, "c": 4.191}, "sites": [["Y", "2c", "1/3", "2/3", 0], ["Au", "3g", 0.3728, 0, 0.5], ["Al", "3f", 0.1946, 0, 0], ["Al", "3g", 0.6983, 0, 0.5]], "relaxed_in": "r²SCAN", "starting_structure": "a calculated one from the Alexandria database"}, "values": {"plasma_frequency_eV": 3.86, "rms_fermi_velocity_1e5_m_per_s": 4.77, "resistivity_times_mean_free_path_1e-16_ohm_m2": 17.5, "lowest_plasma_frequency_eV": 3.36, "highest_plasma_frequency_eV": 4.72, "resistivity_times_mean_free_path_along_best_axis_1e-16_ohm_m2": 10.5, "resistivity_times_mean_free_path_along_worst_axis_1e-16_ohm_m2": 26.3}, "ground_state": {"method": "r²SCAN", "program": "dft", "energy_above_hull_meV_per_atom": 33, "magnetic_order": "none"}, "notes_on_the_results": {"notes": ["The plasma frequency is 3.36 eV in the ab plane and 4.72 along c, with a root mean square of 3.86. On their own k-mesh, these sums have 0.50 states per eV and atom at the Fermi level.", "The resistivity times λ is 26.3 × 10⁻¹⁶ Ω m² in the ab plane and 10.5 along c, with a harmonic mean of 17.5."]}, "run_times": {"this_property": ["r²SCAN single point with band energies (11 atoms, 250 k-points, bands at 42 k-points): 14 s on 4 vCPUs (AMD EPYC).", "r²SCAN single point with band energies, 2 runs (11 atoms, 250 k-points): 10 s (bands at 108 k-points) and 20 s (bands at 320 k-points) on 16 vCPUs (AMD EPYC).", "BoltzTraP2, band interpolation and Boltzmann transport, 2 runs (11 atoms, 8 bands): 8 s (108 irreducible k-points) and 9 s (42 irreducible k-points) on 4 vCPUs (Intel Xeon).", "Together these used 10 vCPU-minutes."]}}